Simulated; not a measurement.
{"formula": "Ti3AuGa2", "space_group": "P4/mmm", "property": "a calculation that gave no result", "of": {"calculation": "magnetocrystalline anisotropy", "settings": {"functional": "r2SCAN", "self-consistent": false}}, "method": {"name": "magnetocrystalline anisotropy, for the crystal as relaxed in r²SCAN", "program": "dft"}, "notes": ["The remaining notes are on the crystal's structure and ground state.", "r²SCAN can give a metal moments that are too large, or that the real one lacks, and can choose the wrong order."], "caution": "The crystal's structure or ground state is in some doubt; see the notes after the results.", "structure": {"cell": {"a": 2.841, "c": 11.819}, "sites": [["Ti", "1a", 0, 0, 0], ["Ti", "2g", 0, 0, 0.3266], ["Au", "1d", 0.5, 0.5, 0.5], ["Ga", "2h", 0.5, 0.5, 0.1643]], "relaxed_in": "r²SCAN", "starting_structure": "a calculated one from the Alexandria database"}, "ground_state": {"method": "r²SCAN", "program": "dft", "energy_above_hull_meV_per_atom": 17, "magnetic_order": "antiferromagnetic"}, "notes_on_the_results": {"notes": ["The anisotropy is not settled, since the spins' response to spin–orbit coupling could not be solved.", "The remaining notes are on the crystal's structure and ground state.", "In its magnetic order, a distortion shifts atoms by up to 0.02 Å, which is averaged out in the structure that is given."]}, "run_times": {"this_calculation": ["r²SCAN single point with force-theorem magnetic anisotropy, stopped by an error (24 atoms, 135 k-points, spin-polarised): 1.9 min on 16 vCPUs (AMD EPYC)."]}}